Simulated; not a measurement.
{"material": "amorphous Ge₄₄Sb₂₀As₆Te₃₀", "nominal_atomic_percent": {"As": 6.0, "Ge": 44.0, "Sb": 20.0, "Te": 30.0}, "how_its_cells_were_made": "A learned potential (a NEP) cooled 6 melts of about 100 atoms (starting temperature 1200 K) at 0.7 K/ps, under 0.3 GPa, and another, PET-MAD, annealed them. VASP, in r²SCAN+rVV10 without spin, then relaxed each glass's atoms and volume at 0 K. The melts were cooled under a load, which was chosen to bring six trial glasses near their measured densities. So fast a quench leaves more disorder than a real glass has, and the composition may really crystallise or unmix.", "cell": "Number 6 of 6. One cell's values scatter about the glass's.", "atoms_in_the_cell": {"As": 6, "Ge": 44, "Sb": 20, "Te": 30}, "structure": {"method": "A learned potential's quench, last relaxed in r²SCAN+rVV10 by our DFT code.", "cubic_cell_side_angstrom": 14.315, "positions_angstrom": {"As": [[9.61, 1.99, 3.7], [3.86, 5.87, 8.52], [5.67, 10.14, 0.83], [12.54, 11.24, 3.44], [9.65, 12.65, 8.19], [6.72, 10.96, 11.02]], "Ge": [[10.13, 4.82, 12.48], [8.43, 13.05, 2.45], [4.66, 2.5, 4.38], [9.1, 11.1, 10.1], [10.61, 10.75, 4.91], [5.43, 11.08, 4.49], [7.84, 1.76, 7.23], [4.05, 0.36, 11.26], [9.37, 3.73, 10.36], [5.26, 7.6, 12.9], [1.13, 6.05, 10.67], [7.17, 10.85, 2.71], [2.28, 2.06, 3.53], [10.29, 3.43, 1.73], [7.05, 6.9, 9.89], [0.26, 12.66, 4.9], [6.88, 9.45, 13.04], [3.69, 8.29, 9.18], [10.64, 1.65, 10.48], [7.61, 1.16, 12.79], [12.92, 11.3, 10.28], [1.21, 13.77, 8.79], [7.35, 9.29, 7.26], [12.94, 2.44, 10.93], [0.63, 1.27, 11.71], [9.91, 0.75, 8.29], [2.3, 10.48, 0.15], [13.65, 13.45, 7.1], [6.07, 9.12, 9.38], [4.39, 0.44, 13.72], [10.27, 9.46, 1.06], [12.37, 3.81, 12.88], [8.13, 6.52, 1.31], [8.42, 3.36, 5.37], [9.48, 7.25, 9.8], [8.82, 8.17, 13.8], [4.06, 12.76, 3.17], [9.48, 9.27, 8.46], [11.92, 1.91, 4.53], [1.04, 1.9, 14.07], [11.99, 11.95, 8.08], [6.74, 7.52, 5.54], [1.7, 8.46, 3.6], [5.82, 0.18, 6.85]], "Sb": [[2.61, 5.5, 6.11], [6.42, 5.68, 7.59], [12.81, 2.47, 0.83], [2.36, 1.82, 9.69], [1.55, 9.37, 7.76], [13.74, 4.99, 2.05], [12.75, 8.35, 0.7], [1.38, 2.89, 6.01], [0.55, 12.93, 11.29], [6.98, 11.83, 6.54], [10.75, 7.42, 12.13], [6.13, 5.34, 11.86], [5.05, 7.56, 1.3], [11.73, 9.51, 7.01], [3.47, 4.51, 10.94], [6.9, 3.15, 9.34], [3.4, 12.02, 11.34], [2.79, 3.99, 14.07], [10.82, 5.23, 8.63], [9.21, 12.96, 5.1]], "Te": [[2.67, 13.82, 5.25], [13.16, 4.27, 4.79], [12.24, 1.44, 7.15], [14.0, 4.12, 9.28], [2.18, 13.97, 0.52], [6.53, 13.3, 14.05], [10.19, 0.33, 12.66], [13.09, 8.61, 3.54], [14.28, 5.61, 13.08], [10.54, 5.96, 2.47], [13.33, 0.11, 3.26], [13.93, 10.66, 13.97], [14.16, 9.0, 10.07], [2.98, 8.34, 11.77], [6.56, 0.32, 10.31], [0.31, 6.91, 6.81], [6.16, 0.35, 4.1], [4.31, 8.77, 5.14], [3.28, 12.09, 8.49], [10.75, 12.03, 1.36], [2.16, 7.84, 0.91], [1.84, 11.02, 2.79], [5.06, 2.58, 0.71], [8.31, 4.14, 14.28], [10.96, 10.83, 11.93], [9.01, 9.02, 3.41], [4.28, 2.62, 7.04], [2.29, 4.74, 2.54], [6.47, 4.38, 3.85], [9.42, 5.68, 6.2]]}}, "density": {"method": "The volume that VASP's r²SCAN+rVV10 gave after the learned potential's quench.", "known_error": "It was about 4% under the measured density in 32 chalcogenide glasses and films.", "g_per_cm3": 5.61}, "thermal_conductivity": {"method": "Calculated by the harmonic theory of Allen and Feldman, in r²SCAN+rVV10 without spin, by our plane-wave PAW DFT code. That relaxed the cell's atoms again at its volume, to 0.003 eV/Å, and found its force constants by perturbation theory, at 300 eV and Γ. They were interpolated to 4×4×4 wavevectors. The long-ranged forces of the Born charges are left out in this cell, where the filled and empty levels at that k-point, which may be a defect's, lie within 0.5 eV, and the levels there are smeared by 0.05 eV. A mode's diffusivity sums its couplings to the others by the heat flux, and we gave that sum's delta function a Gaussian's standard deviation of 0.38 meV, which is four spacings of the lower half of the modes. The modes have Bose–Einstein statistics, and the structure is frozen at every temperature. Anharmonicity, the long free paths of sound waves, any electrons' heat and a film's interfaces are left out.", "known_error": "It usually reads low, and it failed its check on changes. For about 35 chalcogenide glasses and films at room temperature, it gave a median of about 0.75 of the measured value, and 0.6 to 1.15 for eight in ten. Most bulk selenides read about 0.7, as did Ge₂Sb₂Te₅, the best-measured film, while one laboratory's films and two Te-rich glasses mostly read high. It followed the changes among bulk Ge–Ga–Se glasses, but among like tellurides it did worse than assuming none. Other temperatures are unchecked, and many such glasses soften or crystallise below 600 K.", "at_300_k_w_per_m_k": 0.166, "along_x_y_and_z_at_300_k_w_per_m_k": [0.179, 0.154, 0.166], "by_temperature_w_per_m_k": {"100 K": 0.153, "150 K": 0.161, "200 K": 0.164, "250 K": 0.165, "300 K": 0.166, "400 K": 0.167, "500 K": 0.167, "600 K": 0.168}}, "run_times": ["r²SCAN+rVV10 relaxation, perturbation theory and Allen–Feldman sums in our DFT code (100 atoms): 981 s on 16 vCPUs (AMD EPYC)."]}